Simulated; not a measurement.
{"formula": "FeSiO3", "space_group": "P2_1/c", "property": "band gap", "method": {"name": "HSE06, without phonons or spin–orbit coupling", "program": "dft", "known_error": "In our tests on 44 magnetic insulators of 3d metals, HSE06 missed the measured gap, mostly an edge of absorption, by 0.7 eV on average, and was usually too wide."}, "notes": ["Excitations within a partly filled d shell can absorb light far below this gap.", "Coordinates of k are in the reciprocal axes of the conventional cell.", "The remaining notes are on the crystal's structure and ground state.", "The measured crystal that matches it was made under high pressure, and may be only metastable at normal pressure.", "r²SCAN+U can choose the wrong magnetic order, or give one to a crystal that really has none."], "values": {"band_gap_eV": 3.25, "gap_type": "direct", "valence_top_at": "Γ", "conduction_bottom_at": "Γ", "least_direct_gap_eV": 3.25, "sizes_of_the_largest_moments_within_atomic_spheres_μB": {"Fe": 3.49}}, "structure": {"cell": {"a": 9.491, "b": 9.099, "c": 5.251, "beta": 103.27}, "sites": [["Fe", "4e", 0.257, 0.0125, 0.0303], ["Fe", "4e", 0.25, 0.6546, 0.0249], ["Si", "4e", 0.0469, 0.1612, 0.2531], ["Si", "4e", 0.4474, 0.1665, 0.69], ["O", "4e", 0.1058, 0.2318, 0.0068], ["O", "4e", 0.1282, 0.0051, 0.2904], ["O", "4e", 0.1276, 0.6587, 0.3125], ["O", "4e", 0.3682, 0.0197, 0.7529], ["O", "4e", 0.3769, 0.6659, 0.7344], ["O", "4e", 0.3956, 0.203, 0.3721]], "relaxed_in": "r²SCAN+U (U = 2.5 eV on Fe)", "starting_structure": "a measured one from the Crystallography Open Database"}, "ground_state": {"method": "r²SCAN+U", "program": "dft", "energy_above_hull_meV_per_atom": 0, "band_gap_eV": 2.69, "magnetic_order": "antiferromagnetic"}, "notes_on_the_results": {"notes": ["The valence bands are as high at the zone-boundary point k = (0.5, 0.5, 0), to within 0.01 eV."]}, "run_times": {"this_property": ["HSE06 single point with band energies (40 atoms, 20 k-points, bands at 6 k-points, spin-polarised): 3.0 min on 16 vCPUs (AMD EPYC)."]}}